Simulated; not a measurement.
{"formula": "GeTe", "space_group": "R3m", "property": "a dopant's or impurity's charge states, levels and formation energy", "of": {"defect": "interstitial N"}, "series": ["Guests between the atoms in GeTe (R3m)", "N between the atoms in different crystals"], "results": {"r²SCAN+rVV10": {"method": {"name": "r²SCAN+rVV10 supercell at one k-point, searched from several starting structures in PBEsol, corrected for its size, and set against HSE06's band edges, with the energies of the states that are stable or nearly so from a larger supercell of 100 atoms at four k-points", "program": "VASP 6.6.1 for the supercells and the alignment of the band edges, and our DFT code for the host's permittivities, gap in HSE06 and competing phases, with our own scripts for the search, the relaxations and the size correction", "known_error": "As it's run here, against 10 measured levels of interstitials (all in Si or Ge), this method was 0.08 eV off on average, or 7% of the gap (18% at worst), where guessing mid-gap is 27% off. Any that it didn't find in the gap (2) count as at its edge. That passed our mark. For impurities of all sorts it missed our pass mark in Ge, since it lacked over a fifth of the levels and it often mistook the change from one guest to another: 29 levels were 24% of the gap off on average, and mostly too high. The tests of the method as it's run here weren't blind: the calculation, and our rules for which values count, were refined after results on those cases had been seen, though nothing was fitted to them. Formation energies were checked only for 8 interstitial 3d metals in Si, and were 0.43 eV (16%) from measured ones on average, and mostly too low.", "formation_energies": "They are VASP's, all raised by 0.10 eV, which is our DFT code's difference from it on single points at a charge of −1, each with its own elements. That is because VASP's PAW files here are lighter."}, "values": {"host_band_gap_in_HSE06_eV": 0.72, "stable_charges": [0, -1, -3], "further_charges_may_be_stable": true, "transition_levels": [{"charges": "0/-1", "rests_on": "a hydrogen-like model with r²SCAN's band mass", "above_valence_band_eV": 0.0, "below_conduction_band_eV": 0.72, "kind": "shallow acceptor"}, {"charges": "-1/-3", "above_valence_band_eV": 0.45, "below_conduction_band_eV": 0.27}], "formation_energy_with_fermi_level_at_valence_band_top_eV": {"+1": 3.58, "0": 3.14, "-1": 3.14, "-3": 4.04, "-4": 4.96, "-5": 5.77}, "formation_energy_with_fermi_level_in_mid_gap_eV": 2.78, "growth_for_these_energies": {"favours_the_defect": "most", "chemical_potentials_from_elements_at_0_K_eV": {"N": -1.03}, "in_equilibrium_with": ["N₂ gas at 1000 K and 1 bar"]}}, "bader_charges": {"method": "Bader's partition of r²SCAN+rVV10's density in our DFT code, on VASP's structures and spins, in units of e. They are usually much smaller than formal charges.", "by_the_cell's_charge": {"−1": {"guest": -1.49, "nearest_neighbours": [{"element": "Ge", "count": 2, "mean_charge": 0.71, "in_the_perfect_crystal": 0.39}, {"element": "Te", "count": 1, "mean_charge": 0.31, "in_the_perfect_crystal": -0.39}]}, "−3": {"guest": -1.61, "nearest_neighbours": [{"element": "Ge", "count": 4, "mean_charge": 0.62, "in_the_perfect_crystal": 0.39}]}}}, "second_code": {"method": "Our DFT code repeated the stable states in r²SCAN+rVV10 as single points on VASP's structures and spins, with its own PAW files and its own energies of the elements. It then searched each for a lower electronic state, with the spin free and the atoms held. The structures, the band edges, any change in a larger supercell and any hydrogen-like estimate are taken from the first calculation, so those aren't checked.", "levels_above_valence_band": {"(−1/−3)": {"VASP_eV": 0.45, "dft_eV": 0.45, "difference_as_percent_of_the_gap": -0.4}}, "formation_energy_from_the_elements_in_mid_gap": {"VASP_eV": 1.65, "dft_eV": 1.75, "difference_as_percent": 6.0}, "search_by_charge": {"−1": "It found no state more than 0.05 eV lower.", "−3": "It found no state more than 0.05 eV lower."}}}, "HSE06": {"method": {"name": "HSE06 supercell at one k-point, with the atoms relaxed from where r²SCAN+rVV10 left them after a search in PBEsol, and corrected for its size, with r²SCAN+rVV10's changes of energy in a larger supercell of 100 atoms at four k-points", "program": "Our DFT code, after the semilocal runs in VASP 6.6.1, with our own scripts for the search, the relaxations and the size correction", "known_error": "As it's run here, against 9 measured levels of interstitials (all in Si or Ge), this method was 0.13 eV off on average, or 12% of the gap (28% at worst), where guessing mid-gap is 26% off. Any that it didn't find in the gap (2) count as at its edge. That missed our pass mark, since it lacked over a fifth of the levels. It gave no value for 1 more. For impurities of all sorts it missed our pass mark in Ge, since it lacked over a fifth of the levels and it often mistook the change from one guest to another: 30 levels were 24% of the gap off on average, and mostly too high. The tests of the method as it's run here weren't blind: the calculation, and our rules for which values count, were refined after results on those cases had been seen, though nothing was fitted to them."}, "values": {"host_band_gap_eV": 0.72, "stable_charges": [0, -1, -3], "further_charges_may_be_stable": true, "transition_levels": [{"charges": "0/-1", "rests_on": "a hydrogen-like model with r²SCAN's band mass", "above_valence_band_eV": 0.0, "below_conduction_band_eV": 0.72, "kind": "shallow acceptor"}, {"charges": "-1/-3", "above_valence_band_eV": 0.42, "below_conduction_band_eV": 0.3}]}}, "DD-RSH-CAM": {"method": {"name": "DD-RSH-CAM supercell at one k-point, with the atoms relaxed from where r²SCAN+rVV10 left them after a search in PBEsol, and corrected for its size, with r²SCAN+rVV10's changes of energy in a larger supercell of 100 atoms at four k-points", "program": "Our DFT code, after the semilocal runs in VASP 6.6.1, with our own scripts for the search, the relaxations and the size correction", "known_error": "As it's run here, against 9 measured levels of interstitials (all in Si or Ge), this method was 0.23 eV off on average, or 20% of the gap (54% at worst), and mostly too high, where guessing mid-gap is 26% off. Any that it didn't find in the gap (2) count as at its edge. That missed our pass mark, since it lacked over a fifth of the levels. It gave no value for 1 more. For impurities of all sorts it missed our pass mark in Ge, since it lacked over a fifth of the levels and it often mistook the change from one guest to another: 30 levels were 23% of the gap off on average, and mostly too high. The tests of the method as it's run here weren't blind: the calculation, and our rules for which values count, were refined after results on those cases had been seen, though nothing was fitted to them."}, "values": {"host_band_gap_eV": 0.54, "stable_charges": [0, -1, -3], "transition_levels": [{"charges": "0/-1", "rests_on": "a hydrogen-like model with r²SCAN's band mass", "above_valence_band_eV": 0.0, "below_conduction_band_eV": 0.54, "kind": "shallow acceptor"}, {"charges": "-1/-3", "above_valence_band_eV": 0.31, "below_conduction_band_eV": 0.23}]}}}, "agreement": "The functionals r²SCAN+rVV10, HSE06 and DD-RSH-CAM agree that this defect can turn negative (an acceptor level), and that it is stable at a charge of 0, −1 and −3. A level counts here however deep it is, and needn't dope the crystal. Further charges may be stable in r²SCAN+rVV10 and HSE06. Of the levels that can be compared, (−1/−3) differs most: r²SCAN+rVV10, HSE06 and DD-RSH-CAM put it 62%, 58% and 57% of the way up their gaps, and differ by 5% of the gap. These results aren't independent: the hybrids start from r²SCAN+rVV10's structures and spins, or from each other's, and try no other charge, and r²SCAN+rVV10 takes HSE06's band edges.", "formation_energy_from_the_elements_in_mid_gap": {"about": "The guest comes from its element at 0 K, and any atom that it replaces returns to its own, so no compound limits their chemical potentials. The Fermi level is in the middle of HSE06's gap, and each method has its own lowest charge there. The elements have r²SCAN's structures and magnetic orders in each method, but for weak moments and moves worth under 0.05 eV, and any change that r²SCAN found in a larger supercell is added in each. Unless it's noted otherwise, the r²SCAN and rev-vdW-DF2 values are VASP's, shifted by our DFT code's difference from it on single points in r²SCAN. The HSE06 value comes from the same code and supercells as its levels, with no dispersion forces. The rev-vdW-DF2 value comes from single points in VASP on r²SCAN's structures and spins, at each charge within 0.5 eV of the lowest in r²SCAN. HSE06's and rev-vdW-DF2's formation energies haven't been checked against measurements.", "r²SCAN+rVV10": {"program": "VASP, shifted towards our DFT code", "charge": -1, "energy_eV": 1.75}, "HSE06": {"program": "our DFT code", "charge": -1, "energy_eV": 2.05, "by_charge_with_fermi_level_at_valence_band_top_eV": {"−1": 2.41, "−3": 3.26}}, "rev-vdW-DF2": {"program": "VASP, shifted towards our DFT code", "charge": -1, "energy_eV": 1.85}, "agreement": {"on_the_sign": "they agree", "spread_eV": 0.3, "spread_as_percent_of_the_mean_size": 16}}, "explaining_quantities": {"about": "These are for the first supercell, and the charges that came out stable, except those whose energy is only an estimate. Each functional relaxes from the last one's structure, and stops once it's predicted to gain under 8 meV more (16 in r²SCAN, after its first step), so distances may be a few hundredths of an Å off its own minimum, or still the last one's. One k-point can split bonds that should be equal, by as much as 6% for a soft centre in a narrow gap, and so a splitting of that size doesn't show a real distortion. A guest's move off its site may be false too. Orbitals are Kohn–Sham ones at the supercell's one k-point, which misses the band edges, and count from that functional's own valence-band top with no correction for the cell's charge, so they aren't transition levels. The nearest atoms needn't all be bonded.", "host_band_edges_on_r²SCAN+rVV10's_structure_with_the_mean_potentials_aligned": {"r²SCAN+rVV10": {"valence_band_top_eV": 0.0, "conduction_band_bottom_eV": 0.52}, "HSE06": {"valence_band_top_eV": -0.11, "conduction_band_bottom_eV": 0.61}}, "host_static_permittivity_in_r²SCAN_principal_values": [39.2, 105.8, 105.8], "r²SCAN+rVV10": {"moments_and_shares": "within VASP's atomic spheres", "by_charge": {"-1": {"nearest_atoms_Å": {"Ge": [1.92, 1.94, 3.09], "Te": [2.0]}, "largest_move_of_a_host_atom_Å": 0.57, "the_cell's_moment_μB": 0, "highest_filled_orbital": {"eV": -0.35, "percent_on_the_guest": 7}, "lowest_empty_orbital": {"eV": 0.84, "percent_on_the_guest": 0}}, "-3": {"nearest_atoms_Å": {"Ge": [1.97, 1.97, 1.98, 2.07]}, "largest_move_of_a_host_atom_Å": 0.98, "the_cell's_moment_μB": 0, "highest_filled_orbital": {"eV": -0.32, "percent_on_the_guest": 1}, "lowest_empty_orbital": {"eV": 0.81, "percent_on_the_guest": 0}}}}, "HSE06": {"moments_and_shares": "Hirshfeld's and Voronoi's, in our DFT code", "by_charge": {"-1": {"nearest_atoms_Å": {"Ge": [1.9, 1.9, 2.88], "Te": [2.01]}, "largest_move_of_a_host_atom_Å": 0.59, "the_cell's_moment_μB": 0, "highest_filled_orbital": {"eV": -0.44, "percent_on_the_guest": 5}, "lowest_empty_orbital": {"eV": 1.13, "percent_on_the_guest": 0}}, "-3": {"nearest_atoms_Å": {"Ge": [1.94, 1.94, 1.96, 2.04]}, "largest_move_of_a_host_atom_Å": 1.02, "the_cell's_moment_μB": 0, "highest_filled_orbital": {"eV": -0.38, "percent_on_the_guest": 1}, "lowest_empty_orbital": {"eV": 1.08, "percent_on_the_guest": 2}}}}, "DD-RSH-CAM": {"moments_and_shares": "Hirshfeld's and Voronoi's, in our DFT code", "by_charge": {"-1": {"nearest_atoms_Å": {"Ge": [1.9, 1.9, 2.88], "Te": [2.02]}, "largest_move_of_a_host_atom_Å": 0.61, "the_cell's_moment_μB": 0, "highest_filled_orbital": {"eV": -0.44, "percent_on_the_guest": 4}, "lowest_empty_orbital": {"eV": 0.83, "percent_on_the_guest": 0}}, "-3": {"nearest_atoms_Å": {"Ge": [1.96, 1.96, 1.97, 2.05]}, "largest_move_of_a_host_atom_Å": 0.99, "the_cell's_moment_μB": 0, "highest_filled_orbital": {"eV": -0.37, "percent_on_the_guest": 1}, "lowest_empty_orbital": {"eV": 0.83, "percent_on_the_guest": 0}}}}}, "structure": {"host": {"relaxed_in": "r²SCAN+rVV10", "relaxed_by": "our DFT code", "cell": {"a": 4.171, "c": 10.808}, "sites": [["Ge", "3a", 0, 0, 0], ["Te", "3a", 0, 0, 0.4678]], "starting_structure": "a calculated one from the Materials Project"}, "defect_in_r²SCAN+rVV10": {"supercell_vectors_Å": [[0.0, 0.0, -10.808], [10.428, 6.021, -3.603], [0.0, -12.042, -3.603]], "the_16_nearest_atoms_from_the_guest_by_charge_Å": {"-1": [["Ge", -0.37, 1.74, 0.71], ["Ge", 1.33, -1.22, 0.72], ["Te", -0.49, -0.27, -1.92], ["Ge", -2.56, -1.46, 0.92], ["Te", 1.77, 1.03, 2.5], ["Te", -0.47, -2.65, 2.4], ["Te", -2.53, 0.93, 2.4], ["Ge", 1.71, 1.0, -3.14], ["Te", 3.7, -0.21, -1.34], ["Te", 1.66, 3.33, -1.35], ["Ge", -0.45, -2.93, -2.96], ["Ge", -2.78, 1.1, -2.94], ["Ge", -0.54, -0.3, 4.26], ["Te", 1.66, -3.8, -1.32], ["Ge", 3.71, 2.16, 0.85], ["Te", -2.47, 3.37, -1.32]], "-3": [["Ge", 0.06, 1.89, -0.56], ["Ge", 1.67, -0.89, -0.56], ["Ge", -1.69, -0.97, -0.36], ["Ge", 0.05, 0.03, 2.07], ["Te", -2.3, 1.42, 1.18], ["Te", 0.08, -2.71, 1.18], ["Te", 2.44, 1.41, 1.09], ["Te", 0.24, 0.14, -3.05], ["Te", -3.97, 0.12, -2.65], ["Te", -1.88, -3.5, -2.66], ["Te", -4.07, -2.35, 1.1], ["Te", 2.2, -3.53, -2.7], ["Te", -1.96, 3.67, -2.7], ["Ge", -2.05, 1.33, -4.32], ["Ge", 0.13, -2.44, -4.32], ["Te", 0.12, 4.87, 1.02]]}}}, "notes": {"on all the methods": ["Charges from +3 to −5 were calculated, in a supercell of 50 atoms whose images lie 10.8 Å apart. There, at one mean-value k-point, away from Γ, VASP relaxed 113 defect structures with PBEsol, and then, with r²SCAN+rVV10, the best at each charge that the defect held. A relaxation stops, often at its first step in the second functional, once it is predicted to gain under 4 meV more in the first or 8 meV in the second (16 after its first step), and that gain is counted. One that runs out of steps may have up to 50 meV left. The size correction (after Kumagai and Oba) uses a static permittivity of 39 to 106 by axis. Of the structures in PBEsol, 72 began from random places, at charges of +1, 0, −1, −3, −4 and −5, and six of these came to no usable end. Where PBEsol left other forms near the best there, the lowest few were relaxed in r²SCAN+rVV10 too. Last, two in PBEsol began from the best structure of a nearby charge. That stage, with its finds carried to nearby charges, lowered the first supercell's own state by 0.11 eV at −1.", "That near the conduction-band bottom, and at so high a charge, (−1/−3) may not lie in the gap at all, given the error of the correction for the cell's size.", "Only its likeliest places and some random ones were calculated, so a lower one may have been missed.", "A guest that takes a host atom's site, and leaves that atom between the others, can count as this defect too, but the search often misses such forms. The values aren't compared with those of the two as separate defects, which may cost less.", "Only the nearest neighbours are listed, so longer bonds may be left out.", "Every value leaves out spin–orbit coupling, which in r²SCAN+rVV10 narrows the host's gap by 0.10 eV (20%).", "The host was relaxed with its symmetry kept. On a coarser k-mesh that both codes took, VASP's gap with the supercell's PAW files differs from our DFT code's in HSE06 by −0.020 eV (−2.7%), and in DD-RSH-CAM by +0.030 eV (+5.5%).", "DD-RSH-CAM's share of exact exchange comes from the electronic permittivity in r²SCAN, and wasn't made self-consistent. Fitted to the screening in the random-phase approximation on r²SCAN's bands, its inverse range is 1.21 Å⁻¹.", "The search can still miss a lower structure. In 91 settled defects of a random sample, twelve further random starting structures at each charge that they held lowered the least energy at some Fermi level by over 0.1 eV in 11, in r²SCAN's first supercell. The median of those falls was 0.4 eV (17% of the gap), and the largest 1.9 eV. Counting unstable charges too, 27 of 424 states fell by over 0.1 eV. This record's values include no such further random structures.", "At a charge of −1, the stage with random starts replaced the search's earlier state, for a gain of under 0.5 eV. That earlier state didn't go on to any larger supercell or hybrid, where it could be the lower. ", "To scale any error here, 0.1 eV is 14% of this crystal's gap in HSE06. The tests and other runs of ours that the methods' notes cite mostly used earlier builds of the programs."], "on r²SCAN+rVV10": ["Aligned by the mean electrostatic potential, HSE06's valence-band top lies 0.11 eV below r²SCAN+rVV10's, and its conduction-band bottom 0.09 eV above r²SCAN+rVV10's, whose gap is 0.52 eV with the supercell's settings. Unless it is said below, a deep level stays put while those edges move, so its depth changes by that edge's shift.", "With r²SCAN+rVV10, VASP also relaxed the states that are stable or nearly so in a larger supercell, of 100 atoms whose images lie 14.0 Å apart, and corrected them likewise. That changed their energies by +0.06 eV at 0, −0.01 eV at −1, +0.06 eV at −3, +0.14 eV at −4 and +0.23 eV at −5. In that cell they and the perfect crystal were last relaxed with four k-points in place of one, which by itself changed their energies by up to 0.15 eV, except that a state with a trapped or a widely spread carrier kept one, and takes that change from a state without it. One k-point had distorted the perfect crystal there, by 0.05 Å (root mean square), which the four undid. The first supercell keeps such a distortion, of 0.03 Å in r²SCAN+rVV10, so its structures are less sure. The results include those changes, while the structures are the first cell's. Any other charge takes the change of the nearest one that was repeated. Counting from the valence-band top, the first cell alone gave (0/−1) shallow, under 0.01 eV from the valence-band top by a hydrogen-like model; (−1/−3) at 0.42 eV.", "The level (0/−1) is shallow: no deeper state of its hole was found by a search that began in PBEsol, and a hydrogen-like model with a calculated band mass of 0.18 free-electron masses binds it by under 0.01 eV. The level (−1/−3) takes more than one electron at once, and there the charge −2 lies at most 0.27 eV higher (which is what a free electron adds to the charge of −1), so the size of any negative U isn't known. No positive state was found to be stable in the gap (though the crossing (+1/−1) lies only 0.22 eV inside the valence band).", "At a charge of −3, it has 4 Ge at 1.97 to 2.07 Å, and one Ge atom has moved 1.0 Å towards it. At a charge of −1, it has 2 Ge at 1.92 to 1.94 Å and 1 Te at 2.00 Å.", "At a charge of +1 it or the atoms near it can rearrange, but the best such structure that was found misses being stable by 0.44 eV where it comes nearest: it has 2 Ge at 1.92 Å and 1 Te at 2.01 Å, and one Te atom has moved 0.7 Å away from it.", "From its element at 0 K, whatever else that would form, it costs 1.03 eV less.", "With the Fermi level at the valence-band top, the formation energy is 4.43 eV at a charge of +3 and 4.00 eV at +2. By these runs those charges are never stable, and in a larger cell the defect may not keep them.", "N₂ is taken as no richer than at 1000 K and 1 bar, and all else is at 0 K.", "At a charge of −4 and −5, where it isn't stable, the last carriers may be the band's own, which only so small a cell holds near the defect.", "The chemical potentials rest on energies at 0 K in r²SCAN+rVV10, by our DFT code, of the elements, the host and any competing phases, each relaxed within its symmetry and searched for lower magnetic states in small cells. Those phases were picked from lists of known and predicted crystals by earlier calculations and learned potentials' estimates, so one may have been missed. Unmeasured cells that seem to be only the host with a little of the guest weren't counted."], "on HSE06": ["Our DFT code then relaxed the perfect cell and nine of the defect's structures in HSE06, on the same lattice but without dispersion forces. The perfect cell's atoms moved by up to 0.01 Å, which gained 0.01 eV, and the defect's structures were given the same moves beforehand. The valence-band top and the gap of 0.72 eV are HSE06's by our DFT code for the crystal's own cell, whose atoms were relaxed likewise, but on a k-mesh and with its symmetry kept. That hardly changed the gap.", "At each structure's end our DFT code searched for a lower electronic state, with the net spin free. The atoms were held in that search, so it can miss a state that is lower only once they have moved. For the states that count it found none more than 0.03 eV lower.", "With r²SCAN+rVV10, VASP also relaxed the states that are stable or nearly so in a larger supercell, of 100 atoms whose images lie 14.0 Å apart, and corrected them likewise. That changed their energies by +0.06 eV at 0, −0.01 eV at −1, +0.06 eV at −3, +0.14 eV at −4 and +0.23 eV at −5. In that cell they and the perfect crystal were last relaxed with four k-points in place of one, which by itself changed their energies by up to 0.15 eV, except that a state with a trapped or a widely spread carrier kept one, and takes that change from a state without it. One k-point had distorted the perfect crystal there, by 0.05 Å (root mean square), which the four undid. The first supercell keeps such a distortion, of 0.03 Å in r²SCAN+rVV10, so its structures are less sure. HSE06 wasn't run in that cell, and its energies at those charges are given the same changes. Any other charge takes the change of the nearest one that was repeated.", "As the Fermi level rises through the gap, the defect's charge goes from 0 to −1, then −3. (0/−1) is shallow: no deeper state of its hole was found, and a hydrogen-like model with a calculated band mass of 0.18 free-electron masses binds it by under 0.01 eV. (−1/−3) lies 0.42 eV above the valence-band top and 0.30 eV below the conduction-band bottom. It takes more than one electron at once, and there the charge −2 lies at most 0.30 eV higher (which is what a free electron adds to the charge of −1), so the size of any negative U isn't known. No positive state was found to be stable in the gap (though the crossing (+1/−1) lies only 0.19 eV inside the valence band).", "Counting from the valence-band top, the study from r²SCAN+rVV10's energies, in the same gap, has (0/−1) shallow, under 0.01 eV from the valence-band top by a hydrogen-like model; (−1/−3) at 0.45 eV.", "At a charge of −3, it has 4 Ge at 1.94 to 2.04 Å, and one Ge atom has moved 1.0 Å towards it. At a charge of −1, it has 2 Ge at 1.90 Å and 1 Te at 2.01 Å.", "At a charge of +1 it can rearrange, but the best such structure that was found misses being stable by 0.38 eV where it comes nearest: it has 2 Ge at 1.90 to 1.93 Å and 1 Te at 2.00 Å, and one Te atom has moved 0.8 Å away from it.", "The defect's own relaxation in HSE06 gained 0.02 eV at +3, 0.02 eV at +2, 0.02 eV at +1, 0.02 eV at 0, 0.07 eV at −1, 0.04 eV at −3, 0.05 eV at −4 and 0.06 eV at −5.", "A shallow level's depth isn't the hybrid's own, since the model takes the mass and permittivity that the study in r²SCAN used."], "on DD-RSH-CAM": ["Our DFT code then relaxed the perfect cell and nine of the defect's structures in DD-RSH-CAM, on the same lattice but without dispersion forces. The perfect cell's atoms moved by up to 0.01 Å, which gained 0.01 eV, and the defect's structures were given the same moves beforehand. The valence-band top and the gap of 0.54 eV are DD-RSH-CAM's by our DFT code for the crystal's own cell, whose atoms were relaxed likewise, but on a k-mesh and with its symmetry kept. That narrowed the gap by 0.01 eV. DD-RSH-CAM's share of exact exchange falls from 100% at short range to 3% at long range, which is the inverse of the crystal's electronic permittivity, and is half way between at 0.4 Å.", "At each structure's end our DFT code searched for a lower electronic state, with the net spin free. The atoms were held in that search, so it can miss a state that is lower only once they have moved. For the states that count it found none more than 0.03 eV lower.", "With r²SCAN+rVV10, VASP also relaxed the states that are stable or nearly so in a larger supercell, of 100 atoms whose images lie 14.0 Å apart, and corrected them likewise. That changed their energies by +0.06 eV at 0, −0.01 eV at −1, +0.06 eV at −3, +0.14 eV at −4 and +0.23 eV at −5. In that cell they and the perfect crystal were last relaxed with four k-points in place of one, which by itself changed their energies by up to 0.15 eV, except that a state with a trapped or a widely spread carrier kept one, and takes that change from a state without it. One k-point had distorted the perfect crystal there, by 0.05 Å (root mean square), which the four undid. The first supercell keeps such a distortion, of 0.03 Å in r²SCAN+rVV10, so its structures are less sure. DD-RSH-CAM wasn't run in that cell, and its energies at those charges are given the same changes. Any other charge takes the change of the nearest one that was repeated.", "As the Fermi level rises through the gap, the defect's charge goes from 0 to −1, then −3. (0/−1) is shallow: no deeper state of its hole was found, and a hydrogen-like model with a calculated band mass of 0.18 free-electron masses binds it by under 0.01 eV. (−1/−3) lies 0.31 eV above the valence-band top and 0.23 eV below the conduction-band bottom. It takes more than one electron at once (negative U), and there the charge −2 lies at most 0.23 eV higher (as −1 with a free electron). No positive state was found to be stable in the gap (though the crossing (+1/−1) lies only 0.23 eV inside the valence band).", "Counting from the valence-band top, the study from r²SCAN+rVV10's energies, in HSE06's gap of 0.7 eV, has (0/−1) shallow, under 0.01 eV from the valence-band top by a hydrogen-like model; (−1/−3) at 0.45 eV. That puts (−1/−3) 0.27 eV below HSE06's conduction-band bottom.", "At a charge of −3, it has 4 Ge at 1.96 to 2.05 Å, and one Ge atom has moved 1.0 Å towards it. At a charge of −1, it has 2 Ge at 1.90 Å and 1 Te at 2.02 Å.", "At a charge of +1 it can rearrange, but the best such structure that was found misses being stable by 0.46 eV where it comes nearest: it has 2 Ge at 1.90 to 1.93 Å and 1 Te at 2.00 Å, and one Te atom has moved 0.7 Å away from it.", "The defect's own relaxation in DD-RSH-CAM gained 0.02 eV at +3, 0.02 eV at +2, 0.02 eV at +1, 0.02 eV at 0, 0.06 eV at −1, 0.02 eV at −3, 0.02 eV at −4 and 0.03 eV at −5.", "A shallow level's depth isn't the hybrid's own, since the model takes the mass and permittivity that the study in r²SCAN used."]}, "run_times": ["HSE06 single point, with a search for lower states, in our DFT code (50 atoms): 13 s on one H200.", "HSE06 relaxation, with a search for lower states, in our DFT code (50 atoms): 16 s on one H200.", "HSE06 band edges of the host in our DFT code, 2 runs (2 atoms): 9 to 24 s each on 16 vCPUs (AMD EPYC).", "HSE06 relaxation of the host's own cell in our DFT code (2 atoms): 12 s on 8 vCPUs (AMD EPYC).", "HSE06 relaxation, with a search for lower states, in our DFT code, 9 runs (51 atoms): 389 to 2,268 s each on 8 vCPUs (AMD EPYC, Intel Xeon).", "DD-RSH-CAM single point, with a search for lower states, in our DFT code (50 atoms): 24 s on one H200.", "DD-RSH-CAM relaxation, with a search for lower states, in our DFT code (50 atoms): 16 s on one H200.", "DD-RSH-CAM band edges of the host in our DFT code, 2 runs (2 atoms): 21 to 67 s each on 16 vCPUs (AMD EPYC, Intel Xeon).", "DD-RSH-CAM relaxation of the host's own cell in our DFT code (2 atoms): 9 s on 8 vCPUs (AMD EPYC).", "DD-RSH-CAM relaxation, with a search for lower states, in our DFT code, 9 runs (51 atoms): 514 to 2,315 s each on 8 vCPUs (AMD EPYC, Intel Xeon).", "HSE06 single point of a reference in our DFT code (2 atoms): 8 s on 8 vCPUs (AMD EPYC).", "r²SCAN+rVV10 single point, with a search for lower states, in our DFT code, 3 runs (50 to 51 atoms): 47 to 89 s each on 8 vCPUs (AMD EPYC).", "r²SCAN+rVV10 single point of a reference in our DFT code (2 atoms): 3 s on 8 vCPUs (AMD EPYC)."]}